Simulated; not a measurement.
{"formula": "Li4UO5", "space_group": "I4/m", "property": "doping limits", "method": {"name": "r²SCAN supercells of the charged native defects, at one k-point, corrected for their size, and set against HSE06's band edges", "program": "VASP 6.6.1, with our DFT code for the band edges and the permittivity, and pydefect 0.10.1 for the correction", "known_error": "Where two crystals' limits differed by 0.75 eV or more, the one with the lower value had reached the higher measured carrier density in 26 of 26 p-type pairs, mostly against three oxides, and 36 of 47 n-type ones, and in wide gaps the limits can be too hopeful by 0.7 eV or more."}, "notes": ["The limits are from vacancies of Li, U and O; interstitial Li, U and O; the antisites O on Li, O on U, Li on O, U on O, U on Li and Li on U. Net charges are in brackets, with any spin. With its electrons paired, each is taken at its usual charges, or, if it has none, at growing charges of both signs, up to one that is too great for it, and beyond 4 only as far as its ions' full charges lead. Unpaired electrons are tried where one of those states has a level for them. A listed state needn't be the defect's stable one anywhere in the gap, and at a high charge may include carriers that the host traps beside it. The supercell has 80 atoms, and its images lie 9.5 Å apart. There, at one mean-value k-point, away from Γ, VASP relaxed 78 defect structures with PBEsol, and then, with r²SCAN, each defect's best at each charge that it held. A relaxation stops, often at its first step in the second functional, once it is predicted to gain under 4 meV more in the first or 8 meV in the second, and that gain is counted. One that runs out of steps may have up to 50 meV left. The size correction (after Kumagai and Oba) uses a static permittivity of 13 to 22 by axis.", "A limit is the Fermi level at which the first of these native defects costs nothing, and says nothing of whether a dopant dissolves or is shallow.", "The remaining notes are on the crystal's structure and ground state.", "Where empty 5f levels set the gap, that in r²SCAN can be far narrower than a hybrid functional's, and we haven't tested it against measurement.", "With spin–orbit coupling a gap in r²SCAN is usually too narrow, so it needn't be nearer the real one than the gap without."], "caution": "Some of these results are doubtful; see the notes after them.", "structure": {"cell": {"a": 6.689, "c": 4.44}, "sites": [["Li", "8h", 0.1854, 0.4191, 0], ["U", "2a", 0, 0, 0], ["O", "2b", 0, 0, 0.5], ["O", "8h", 0.0868, 0.7112, 0]], "relaxed_in": "r²SCAN", "starting_structure": "a calculated one from the Materials Project"}, "values": {"host_band_gap_eV": 4.03, "p_type_limit_above_valence_band_eV": null, "n_type_limit_below_conduction_band_eV": 0.05, "growth_for_these_limits": "the best for each doping", "are_only_lower_bounds": true}, "ground_state": {"method": "r²SCAN", "program": "our DFT code", "energy_above_hull_meV_per_atom": 0, "magnetic_order": "none"}, "notes_on_the_results": {"notes": ["Aligned by the mean electrostatic potential, HSE06's valence-band top lies 0.79 eV below r²SCAN's, and its conduction-band bottom 0.89 eV above r²SCAN's, whose gap is 2.36 eV with the supercell's settings. These values leave out spin–orbit coupling, which narrows the ground state's gap by 0.42 eV. HSE06 can make a gap this wide too narrow, and both limits too hopeful. In our tests the limits were up to 0.7 eV too hopeful in main-group oxides and nitrides, and the gaps fell shortest in salts, while those of titanates and a tantalate were about right. The chemical potentials are bounded by the crystal's competing phases, calculated in our DFT code with r²SCAN at 0 K, and by O₂ at 1000 K and 1 bar, with free energies from CODATA and the NIST-JANAF tables. Any lower form of its own formula is ignored.", "p-type limit: not settled, since the whole cell rearranged around interstitial U (6+), which might pin first. The structures that did settle put it at 0.81 eV or more, counted from the valence-band top into the gap. With the Fermi level at that value, the O vacancy (2+) costs nothing. This is with chemical potentials, counted from the elements at 0 K, of −2.79 eV for Li, −10.45 eV for U and −1.10 eV for O, in equilibrium with O₂ gas at 1000 K and 1 bar and solid Li₂UO₄ from the Materials Project.", "In that growth, with the Fermi level at the valence-band top, the formation energies, in the order in which the donors would pin it, are −1.63 eV for the O vacancy (2+), −0.78 eV for interstitial Li (+), −2.85 eV for U on Li (4+, spin 1/2), −3.49 eV for U on Li (5+), −1.35 eV for Li on O (3+), −0.07 eV for U on O (7+, spin 1/2), 0.82 eV for U on O (6+, spin 1), 0.63 eV for Li on O (2+, spin 1/2), 2.23 eV for U on O (5+, spin 1/2), 0.48 eV for the O vacancy (+, spin 1/2), 2.28 eV for O on Li (2+, spin 1/2), 5.12 eV for U on O (4+), 3.06 eV for O on Li (+), 3.91 eV for Li on O (+) and 7.07 eV for O on U (+, spin 3/2). For U on O (8+) there is only a rough estimate from PBEsol, by which it would pin the Fermi level later. Around the O vacancy (2+), its 5 nearest Li (at first 2.02 to 2.33 Å away) move about 0.3 Å outwards, and its nearest U (at first 2.02 Å away) moves by under 0.05 Å on average.", "n-type limit: 0.05 eV, counted from the conduction-band bottom into the gap. With the Fermi level there, the Li vacancy (−) costs nothing. By HSE06's edges that is too near the edge to tell whether n-type doping is hindered. This is in the growth that favours n-type doping most, with chemical potentials, counted from the elements at 0 K, of −1.67 eV for Li, −5.82 eV for U and −2.92 eV for O, in equilibrium with solid Li₆UO₆ from the Materials Project and solid Li₃UO₄ from the Materials Project.", "In that growth, with the Fermi level at the conduction-band bottom, the formation energies, in the order in which the acceptors would pin it, are −0.05 eV for the Li vacancy (−), 2.17 eV for Li on U (5−), 3.04 eV for Li on U (4−, spin 1/2), 4.95 eV for the U vacancy (6−), 2.77 eV for O on Li (3−), 5.26 eV for the U vacancy (5−, spin 1/2), 2.20 eV for interstitial O (2−), 8.42 eV for O on U (6−), 8.35 eV for O on U (5−, spin 1/2), 3.73 eV for O on Li (2−, spin 1/2), 8.65 eV for O on U (4−), 9.74 eV for O on U (3−, spin 1/2), 3.38 eV for interstitial O (−, spin 1/2), 4.39 eV for O on Li (−), 11.12 eV for O on U (2−, spin 1) and 13.11 eV for O on U (−, spin 3/2). Where a defect costs more at a greater charge, by these energies it never takes that charge with the Fermi level in the gap. Around the Li vacancy (−), its 6 nearest O (at first 2.02 to 2.33 Å away) move about 0.1 Å outwards.", "O on Li (3+) and O on U (2+) are left out, since each doesn't hold that charge here, and takes electrons from the valence band or from distant atoms. U on O (2+), O on U (8−), O on U (7−), Li on O (−) and U on O (2−) are left out, since each doesn't hold that charge here, and gives electrons to the conduction band or to distant atoms. U on O (−) is left out, since it gave no energy, so a limit may in truth lie deeper in the gap. Whether a defect holds a charge was tested only in PBEsol or r²SCAN, so a state that is left out might be held with the Fermi level between r²SCAN's band edge and HSE06's. The n-type limit lies beyond r²SCAN's own band edge, so such a state could pin the Fermi level sooner. One of the runs for U on O (4+) gave no usable energy, so a cheaper form may have been missed.", "A self-trapped electron in the perfect crystal, which isn't counted here, costs nothing with the Fermi level 0.80 eV below the conduction-band bottom, so by this method it pins the Fermi level there first.", "The remaining notes are on the crystal's structure and ground state.", "Learned potentials relaxed some other structures of this formula and put them higher, and DFT didn't calculate them, so one may still be lower."]}, "run_times": {"this_property": ["Our DFT code, r²SCAN single point (10 atoms, 96 k-points): 4 s on 4 vCPUs (AMD EPYC).", "Our DFT code, HSE06 single point with band energies (10 atoms, 5×5×5 k-mesh, bands at 5 k-points): 42 s on 16 vCPUs (AMD EPYC).", "Our DFT code, r²SCAN single point with band energies (10 atoms, 7×7×7 k-mesh, bands at 4 k-points): 9 s on 4 vCPUs (AMD EPYC).", "Our DFT code, r²SCAN DFPT Γ-point phonons, permittivity and Born charges with their ground state (10 atoms, 160 k-points, 640-point k-mesh for the field's response in a reduced basis, 1,024-point k-mesh for the sum of the electric susceptibility): 1.9 min on 16 vCPUs (AMD EPYC).", "pydefect, finite-size charge corrections, 112 runs: 2 to 4 s each on 4 vCPUs, summing to 4.2 min.", "Its runs, timed or not, include those on the perfect crystal, and any on an element, but not those behind its hull of competing phases."]}}